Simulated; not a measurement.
{"formula": "PdSb2O6", "space_group": "P4_2/mnm", "property": "lattice thermal conductivity", "of": {"temperature_K": 300}, "method": {"name": "the phonons' Boltzmann equation with three-phonon, four-phonon and isotope scattering but none by electrons or spins, and wave-like tunnelling between branches, on forces from r²SCAN", "program": "The DFT code, phono3py 4.13 and FourPhonon 1.3, with our own scripts for the force constants", "known_error": "In our test of r²SCAN near 300 K on 44 crystals that are bonded in three dimensions, it lay typically 13% above single crystals' measured values and 50% above polycrystals', and one in ten was off by a factor of 2. None of those was a metal or a magnet, or held hydrogen."}, "notes": ["The conductivity is a mean over directions, for the perfect lattice as it is at 0 K, whether or not that survives to this temperature.", "The force constants were fitted to the forces in 34 randomly displaced supercells, without the long-range forces of Born charges, for which the crystal's gap in r²SCAN is too narrow.", "The strongest bonds set the cubic forces' share, which says little of a loosely held atom.", "The carriers' medians are weighted by the heat that each mode carries, and that of the free path needn't be the product of the other two. These medians follow whichever modes still carry the heat, so more scattering can raise them.", "Branches are counted from the lowest at each wavevector.", "The phonons' mesh has 405 wavevectors, and a listed mode's share of the heat is that of all its equivalent wavevectors together. The modes nearest Γ also stand for the longer waves that the mesh misses, so their shares, and those of the lowest frequencies, depend on the mesh.", "Tunnelling between branches is in the conductivity, and is left out of the shares of the heat and of the medians.", "The grains' walls are taken to scatter every phonon. The values by axis within one grain include tunnelling.", "The crystal is taken as perfectly ordered, and any mixing of its elements on one kind of site, as in a solid solution, would usually lower the conductivity, and greatly if their masses differ widely.", "As calculated, the crystal has no gap, or one of under 0.1 eV. Heat that electrons carry, which is most of a good metal's, is left out, and so is their scattering of phonons.", "An element's sites are numbered in the order in which the structure lists them.", "The heat capacity and the diffusivity too are the vibrations' alone.", "Wavevectors q are in the reciprocal axes of the conventional cell.", "The values leave out spin–orbit coupling.", "The remaining notes are on the crystal's structure and ground state.", "r²SCAN can choose the wrong magnetic order, or give one to a crystal that really has none."], "caution": "The crystal's structure or ground state is in some doubt; see the notes after the results.", "structure": {"cell": {"a": 4.765, "c": 9.474}, "sites": [["Pd", "2a", 0, 0, 0], ["Sb", "4e", 0, 0, 0.3321], ["O", "4f", 0.3182, 0.3182, 0], ["O", "8j", 0.2962, 0.2962, 0.3199]], "relaxed_in": "r²SCAN", "starting_structure": "a guess, made by putting other elements into another crystal's structure, and relaxing or resizing it with learned potentials"}, "values": {"conductivity_W_per_m_K": 26, "conductivity_by_axis_W_per_m_K": {"a": 25, "b": 25, "c": 28}, "isotopically_pure_conductivity_W_per_m_K": 27, "conductivity_in_100_nm_grains_W_per_m_K": 14, "conductivity_by_axis_within_one_100_nm_grain_W_per_m_K": {"a": 14, "b": 14, "c": 14}, "frequency_below_which_heat_is_carried_in_100_nm_grains_cm-1": {"50%": 114, "90%": 211}, "percent_of_heat_by_the_lowest_three_branches_in_100_nm_grains": 48, "lattice_thermal_diffusivity_mm2_per_s": 10, "isochoric_heat_capacity_MJ_per_m3_K": 2.61, "heat_carriers": {"median_free_path_nm": 69, "median_speed_km_per_s": 3.2, "median_lifetime_ps": 20, "percent_of_heat_capacity_that_carries_half_the_heat": 1.9}, "frequency_below_which_heat_is_carried_cm-1": {"50%": 88, "90%": 189}, "percent_of_heat_by_frequency_cm-1": {"0 to 50": 18, "50 to 75": 23, "75 to 100": 18, "100 to 125": 15, "125 to 150": 7, "150 to 175": 6, "175 to 200": 5, "200 to 225": 4, "over 225": 4}, "percent_of_heat_by_branch": {"1": 27, "2": 21, "3": 16, "4": 4, "5": 2, "6": 6, "7 to 54": 24}, "modes_that_carry_the_most_heat": [{"branch": 3, "at": "q = (0, 0, 1/5)", "equivalent_wavevectors": 2, "frequency_cm-1": 54, "speed_km_per_s": 7.6, "lifetime_ps": 85, "percent_of_heat": 3.0}, {"branch": 3, "at": "q = (1/9, 0, 1/5)", "equivalent_wavevectors": 8, "frequency_cm-1": 69, "speed_km_per_s": 6.5, "lifetime_ps": 31, "percent_of_heat": 3.0}, {"branch": 1, "at": "q = (1/9, 0, 0)", "equivalent_wavevectors": 4, "frequency_cm-1": 25, "speed_km_per_s": 3.2, "lifetime_ps": 180, "percent_of_heat": 2.5}, {"branch": 2, "at": "q = (1/9, 0, 1/5)", "equivalent_wavevectors": 8, "frequency_cm-1": 45, "speed_km_per_s": 4.4, "lifetime_ps": 50, "percent_of_heat": 2.2}, {"branch": 2, "at": "q = (1/9, 1/9, 1/5)", "equivalent_wavevectors": 8, "frequency_cm-1": 53, "speed_km_per_s": 4.2, "lifetime_ps": 59, "percent_of_heat": 2.2}, {"branch": 1, "at": "q = (1/9, 0, 1/5)", "equivalent_wavevectors": 8, "frequency_cm-1": 35, "speed_km_per_s": 3.4, "lifetime_ps": 78, "percent_of_heat": 2.1}, {"branch": 3, "at": "q = (1/9, 0, 0)", "equivalent_wavevectors": 4, "frequency_cm-1": 44, "speed_km_per_s": 5.7, "lifetime_ps": 45, "percent_of_heat": 2.0}, {"branch": 1, "at": "q = (2/9, 1/9, 1/5)", "equivalent_wavevectors": 16, "frequency_cm-1": 56, "speed_km_per_s": 3.7, "lifetime_ps": 42, "percent_of_heat": 1.9}], "heat_capacity_weighted_anharmonic_linewidth_percent_of_frequency": 0.79, "cubic_forces_at_classical_thermal_displacements_percent_of_harmonic": 14, "four_phonon_percent_of_heat_carrying_phonons_scattering": 7, "tunnelling_percent_of_conductivity": 1}, "ground_state": {"method": "r²SCAN", "program": "dft", "energy_above_hull_meV_per_atom": 0, "magnetic_order": "antiferromagnetic"}, "notes_on_the_results": {"notes": ["The forces are those of the antiferromagnetic state that was calculated, at 0 K. Its spins then have less symmetry than the crystal, so the fit averages the force constants over their domains, and misses the harmonic forces by 1.9%. Heat that the spins carry is left out, and so is their scattering of phonons. That scattering would lower the lattice's part, above all where the spins are disordered. In our test at 300 K, MnF₂, MnO and MnTe, and NiO and Fe₂O₃ with a U, came out at 0.7 to 1.4 times their measured conductivities, but Cr₂O₃ at 3.4 times.", "The conductivity would be 8% higher without four-phonon scattering, and unchanged in the relaxation-time approximation.", "Our own correction for the longest sound waves, which phono3py's mesh samples poorly, gives 10% of the conductivity.", "By the fitted force constants, the lowest optical mode at Γ is 80 cm⁻¹, moving the atoms mostly perpendicular to c, with 100% of its kinetic energy on O (82% on O2 and 18% on O1); and the lowest mode of the waves that double the cell, at Z, is 51 cm⁻¹, moving the atoms mostly perpendicular to c, with 55% of its kinetic energy on Sb, 23% on Pd and 23% on O (17% on O2). A mode can be low because its atoms are heavy, so these shares needn't show which atom is held most loosely.", "A separate calculation of its harmonic spectrum, by frozen waves, found no imaginary mode at its own wavevectors.", "The remaining notes are on the crystal's structure and ground state.", "The ground state's band edges weren't searched for again with spin–orbit coupling, so its gap with that may be too wide.", "Without a U, the gap in r²SCAN of a compound with moments on an open d shell can be several times too narrow."]}, "run_times": {"this_property": ["Drawing of randomly displaced supercells: 2 s on 4 vCPUs (AMD EPYC).", "r²SCAN single point, 38 runs (spin-polarised): from 1.9 min (108 atoms, 18 k-points) to 12 min (180 atoms, 32 k-points) on 16 vCPUs (AMD EPYC), summing to 2.7 h.", "phono3py and FourPhonon, phonon Boltzmann transport with three-phonon scattering and randomly sampled four-phonon processes, after a fit of force constants to given forces (18 atoms, 405 three-phonon q-points): 2.2 min on 16 vCPUs (AMD EPYC).", "Together these used 44 vCPU-hours."]}}